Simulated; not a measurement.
{"title": "Diffusion of Zn through Re, by vacancies", "series": ["Guests in Re, on the host's site", "Zn in elemental metals, on the host's site"], "method": "Plane-wave PAW DFT in our DFT code, in a neutral periodic cell of the ideal crystal, of fixed size, at 0 K, with no zero-point energy or spin–orbit coupling. The learned potential PET-OMat-S 1.0 proposed starting structures, and gives none of the values. r²SCAN relaxed them with quicker settings: a 2×2×2 k-mesh, a smearing of 0.2 eV, coarser grids, larger cores for a host's late metals, and plane waves that fade out around 390 eV. r²SCAN's energies are single points at those structures, on a 6×6×5 mesh (interpolated from a coarser one) with that cutoff at 450 eV and a search for lower electronic and magnetic states, and are extrapolated from a smearing of 0.1 eV to none. PBEsol, RPBE and optB86b-vdW gave single points on the coarse mesh, with spin only where r²SCAN has moments and with those structures stretched to each one's own lattice, and take r²SCAN's correction for the mesh.", "search": "The potential found 7 forms and tried 27 paths between them. r²SCAN then made 8 relaxations, screened the saddles that could matter by single points, and made 8 climbing-image elastic bands, from bent starts. No saddle's vibrations were calculated. The search allows one vacancy, within 5.0 Å of the guest, and at most one host atom on a wrong site, so it leaves out clusters of vacancies. This is diffusion through the perfect lattice, while in a real film grain boundaries are often much faster.", "definitions": "The migration barrier is the highest saddle of the lowest path found on which the guest can travel without end, over the defect's lowest form. The pair has to travel as a whole, so the vacancy must also get round the guest, or leave it and come back. A binding energy is positive where the two attract. The activation energies are the highest saddle over the lone guest on its site, with and without the cost of making the vacancy, and hold at low temperature while few guests are paired. But where a vacancy costs less than the binding energy, most guests on these sites are paired in equilibrium, so the one with equilibrium vacancies counts from the pair, and equals the migration barrier. Clusters aren't allowed for. A guest that prefers another sort of site has to pay that difference too. A removed host atom joins the host. A relaxation volume is by how much the defect would swell the crystal at a fixed shape (which the bulk modulus also assumes), and directions are on the conventional cell's three axes.", "known_errors": "Against measurements, the main method's activation energies were 7% off on average (0.23 eV, and at worst 32% too low, for Pt in Pt) for self-diffusion in 9 metals, and 6% off on average (0.22 eV, and at worst 17% too high, for Al in Zr) for 14 solutes in Ni, W, Ti and Zr. Differences between guests in one host were off by 0.28 eV, which is 74% of their mean size, and 10 of the 11 over 0.3 eV had the right sign. That misses our mark for the differences. The barrier wasn't checked apart from the other terms. In tests, a final mesh 1.6 times as dense moved 9 barriers by 0.01 eV on average (0.4% of their size, and 0.03 eV at most), and 21 vacancies' formation energies by 0.03 eV on average (1.4% of their size, and 0.13 eV at most). Cells of twice the size moved 14 barriers by 0.09 eV on average (3.0% of their size, and 0.39 eV at most), and 12 vacancies' formation energies by 0.07 eV on average (2.3% of their size, and 0.29 eV at most). VASP in our DFT code's place moved 7 barriers by 0.01 eV on average (0.3% of their size, and 0.02 eV at most), and 4 vacancies' formation energies by 0.01 eV on average (0.3% of their size, and 0.02 eV at most). The search can miss a lower path or form. Of 53 routes that a test searched again, twice as hard and with other potentials, 4 ended with a saddle or a resting form over 0.1 eV lower, and 2 with one that much higher, by up to 23% of the barrier. Binding energies are less sure in proportion. The denser mesh moved 7 of them by 0.03 eV on average (9% of their size, and 0.06 eV at most), and the larger cells moved 10 by 0.04 eV (10%, and 0.14 eV at most).", "host": {"name": "Re", "structure": "hexagonal close-packed", "space_group": "P6_3/mmc (194)", "r²SCAN lattice constants, Å": [2.759, 2.759, 4.46], "r²SCAN bulk modulus, GPa": 387, "supercell": "96 sites, at least 11.04 Å from their images"}, "values": {"migration barrier, eV": {"r²SCAN": 1.81, "PBEsol": 1.84, "RPBE": 1.73, "optB86b-vdW": 1.78}, "vacancy's formation energy, eV": {"r²SCAN": 3.25, "PBEsol": 3.49, "RPBE": 3.13, "optB86b-vdW": 3.33}, "activation energy with equilibrium vacancies, eV": {"r²SCAN": 4.88, "PBEsol": 5.12, "RPBE": 4.65, "optB86b-vdW": 4.91}, "binding energy of the lowest pair, eV": {"r²SCAN": 0.19, "PBEsol": 0.22, "RPBE": 0.21, "optB86b-vdW": 0.21}, "activation energy at a fixed concentration of vacancies, eV": {"r²SCAN": 1.62, "PBEsol": 1.62, "RPBE": 1.52, "optB86b-vdW": 1.58}, "r²SCAN binding energy of a pair 4.78 Å apart, partly with the quicker settings, eV": 0.05, "the path's highest hop that moves the guest": {"in which": "the guest moves 2.68 Å", "its top over the lowest pair, eV": {"r²SCAN": 1.3, "PBEsol": 1.27, "RPBE": 1.14, "optB86b-vdW": 1.19}}, "directions": "That barrier is for travel in all three dimensions.", "agreement": "r²SCAN, PBEsol, RPBE and optB86b-vdW put the migration barrier from 1.73 to 1.84 eV, a spread of 6% of r²SCAN's value."}, "rates": {"about": "Each is log₁₀ of a rate in s⁻¹, as ν exp(−E/kT) with that functional's energy. ν is 2.6 THz, the frequency in a sine-shaped well of the limiting hop's r²SCAN height, length and mass. That leaves out the entropy and the number of equivalent hops, which can add two or more decades, and an error of 0.1 eV is 0.75 decades at 400 °C.", "one pair's passages over the highest saddle": {"100 °C": {"r²SCAN": -12.1, "PBEsol": -12.5, "RPBE": -10.9, "optB86b-vdW": -11.7}, "400 °C": {"r²SCAN": -1.2, "PBEsol": -1.4, "RPBE": -0.5, "optB86b-vdW": -0.9}, "800 °C": {"r²SCAN": 3.9, "PBEsol": 3.8, "RPBE": 4.3, "optB86b-vdW": 4.0}}, "one guest atom's, with equilibrium vacancies": {"100 °C": {"r²SCAN": -53.5, "PBEsol": -56.7, "RPBE": -50.4, "optB86b-vdW": -53.9}, "400 °C": {"r²SCAN": -24.1, "PBEsol": -25.9, "RPBE": -22.4, "optB86b-vdW": -24.4}, "800 °C": {"r²SCAN": -10.5, "PBEsol": -11.6, "RPBE": -9.4, "optB86b-vdW": -10.7}}}, "the lowest form, in r²SCAN": {"form": "The guest is on a site of Re, 0.01 Å from its centre. Empty site: Re (2.7 Å from the guest).", "guest's nearest atoms' distances, Å": {"Re": [2.7, 2.72, 2.72, 2.73, 2.73, 2.75, 2.75, 2.75, 2.76, 2.77, 2.79]}, "guest's Bader charge, e": 0.09, "guest's Bader volume, Å³": 11.9, "guest's moment, μB": 0.0, "relaxation volume, Å³": -5.7, "atoms around the guest (x y z from it, Å)": "Re 1.37 -2.33 0.00; Re 1.40 -0.77 2.20; Re 1.40 -0.77 -2.20; Re -0.01 1.58 -2.22; Re -0.01 1.58 2.23; Re -1.41 -2.35 0.00; Re -1.38 -0.79 -2.24; Re -1.38 -0.79 2.24; Re 1.38 2.39 0.00; Re -1.38 2.41 0.00; Re -2.79 -0.02 0.00"}, "the highest saddle, in r²SCAN": {"on a hop in which": "an atom of Re moves 2.65 Å", "that atom's nearest atoms' distances, Å": {"Re": [2.49, 2.52, 2.53, 2.98, 3.0, 3.05, 3.06], "Zn": [2.57]}, "guest's nearest atoms' distances, Å": {"Re": [2.57, 2.66, 2.69, 2.69, 2.71, 2.71, 2.71, 2.74, 2.75, 2.76, 2.88]}, "guest's Bader charge, e": 0.07, "guest's Bader volume, Å³": 11.2, "guest's moment, μB": 0.0, "relaxation volume, Å³": -4.5, "atoms around the guest (x y z from it, Å)": "Re 1.50 -1.73 1.18; Re 0.06 1.52 -2.19; Re -1.32 2.34 0.06; Re -1.32 -0.88 -2.18; Re 1.41 2.31 0.07; Re 0.08 1.43 2.30; Re -2.71 -0.12 0.08; Re -1.23 -0.88 2.28; Re 1.42 -0.91 -2.17; Re -1.25 -2.46 0.08; Re 2.88 0.01 -0.01"}, "path": {"about": "Energies here are r²SCAN's with the quicker settings, over form A, which is the lowest with the final ones. These hops can be repeated without end, and each round advances the guest by 2.23 Å along [0 0 1] on average.", "forms": {"A": {"energy, eV": 0.0, "form": "The guest is on a site of Re, 0.01 Å from its centre. Empty site: Re (2.7 Å from the guest)."}, "B": {"energy, eV": 0.08, "form": "The guest is on a site of Re, 0.03 Å from its centre. Empty site: Re (2.7 Å from the guest)."}}, "hops": [{"from": "A", "to": "B", "in which": "an atom of Re moves 2.65 Å", "top, eV": 1.82}, {"from": "B", "to": "B", "in which": "the guest moves 2.68 Å", "top, eV": 1.29}, {"from": "B", "to": "A", "in which": "an atom of Re moves 2.65 Å", "top, eV": 1.82}]}, "run_times": ["r²SCAN relaxation of the perfect supercell, in our DFT code (96 atoms): 49 s on 16 vCPUs (AMD EPYC).", "r²SCAN single points at the full cutoff, on the fine mesh with a search for lower electronic states, and on the coarse mesh, in our DFT code, 2 runs (95 to 96 atoms): 520 to 532 s each on 16 vCPUs (AMD EPYC).", "single points in PBEsol, RPBE, optB86b-vdW, in our DFT code, 2 runs (95 to 96 atoms): 114 to 126 s each on 8 vCPUs (AMD EPYC).", "relaxations of a reference crystal or molecule in each functional, in our DFT code, 4 runs (2 atoms): 7 to 14 s each on 8 vCPUs (AMD EPYC).", "a search for forms and paths with the learned potential PET-OMat-S 1.0, which only proposes structures (95 atoms): 153 s on 8 vCPUs (AMD EPYC).", "a stretch of the search for the lowest path, which is many r²SCAN relaxations and elastic bands, in our DFT code (95 atoms): 114 s on one H100.", "r²SCAN single points at the full cutoff, on the fine mesh with a search for lower electronic states, and on the coarse mesh, in our DFT code, 5 runs (95 to 96 atoms): 31 to 38 s each on one H100.", "single points in PBEsol, RPBE, optB86b-vdW, in our DFT code, 2 runs (95 to 96 atoms): 14 to 25 s each on one H100.", "a search for single sites' forms with the learned potential PET-OMat-S 1.0, which only proposes structures, 2 runs (95 to 96 atoms): 65 to 129 s each on 4 vCPUs (AMD EPYC).", "r²SCAN relaxations of one site, in our DFT code, 2 runs (95 to 96 atoms): 41 to 174 s each on 8 vCPUs (AMD EPYC, Intel Xeon Platinum 8375C)."]}